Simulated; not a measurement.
{"formula": "Ag5ZnSn", "space_group": "P4/mmm", "property": "orbital make-up of the electronic states", "method": {"name": "r²SCAN, with Löwdin's projections of the states", "program": "our DFT code", "known_error": "In our tests on 61 crystals, our DFT code and VASP agreed within 0.05 eV on a centre and 1 point on a share nine times in ten, but another choice of orbitals often changes a share by 10 to 60% of itself, and typically moves a centre by 0.1 eV, or by 0.3 for an early metal's d and 0.7 for a metal's p."}, "notes": ["Our DFT code projects the states on free atoms' orbitals, made orthogonal by Löwdin's method, and our own script averages over energy, so counts and shares are approximate.", "A shell's centre is the mean energy of the middle 80% of its filled states, over all its element's atoms, and its marks are the means around their 10% and 90% points. Its count includes its share of the bonds, so a formally empty shell has one too.", "In our tests against measurement (in arXiv:1505.05245 and arXiv:2007.11150), r²SCAN put the d states of Zn and Cd 1.6 to 3.2 eV too high.", "Energies are from the Fermi level, and states are counted down to −12 eV, or −17 for Zn 3d, Sn 5s and Sn 5p. A shell may have gaps between its marks, so its centre is a mean and needn't be a level. Weight in a distant band can pull a mark far out, and the centre too.", "Densities of states are of both spins, and are converged to about 5%, except beside narrow peaks and in dips. Those at the Fermi level are averaged over about 0.1 eV, so beside a steep edge they take in its tail.", "These states are calculated without spin–orbit coupling, which would split Sn 5p.", "The remaining notes are on the crystal's structure and ground state.", "r²SCAN puts grey tin, the reference for Sn, about 0.1 eV per atom too far below white tin, the metal (against the real difference in Mehl et al., arXiv:2010.07168). So a metal's formation energy can be about 0.1 eV too high for each Sn atom, as our fit to measured intermetallics also finds, with a wide scatter. That changes its energy above the hull only where elemental Sn is a competing phase."], "caution": "Some of these results are doubtful; see the notes after them.", "values": {"filled_shells": {"Ag 4d": {"electrons_per_atom": 9.9, "centre_eV": -4.94, "lower_mark_eV": -6.1, "upper_mark_eV": -3.9}, "Zn 3d": {"electrons_per_atom": 10.0, "centre_eV": -7.66, "lower_mark_eV": -7.8, "upper_mark_eV": -6.7}, "Sn 5s": {"electrons_per_atom": 1.7, "centre_eV": -7.4, "lower_mark_eV": -9.4, "upper_mark_eV": -1.7}, "Sn 5p": {"electrons_per_atom": 3.2, "centre_eV": -3.17, "lower_mark_eV": -6.2, "upper_mark_eV": -0.4}}, "states_at_the_fermi_level_per_eV_per_atom": 0.33, "mean_states_per_eV_per_atom_in_ranges_from_the_fermi_level": {"−1.5 to 0 eV": 0.32, "−0.3 to 0 eV": 0.34, "0 to 0.3 eV": 0.31, "0 to 1.5 eV": 0.26}, "shares_at_the_fermi_level_percent": {"Sn 5p": 32, "Ag 4d": 12, "Sn 5s": 3, "the rest": 53}, "states_at_the_fermi_level_per_eV_per_atom_of_its_element": {"Ag 4d": 0.056, "Zn 3d": 0.006, "Sn 5s": 0.075, "Sn 5p": 0.74}}, "structure": {"cell": {"a": 4.324, "c": 6.974}, "sites": [["Ag", "1a", 0, 0, 0], ["Ag", "4i", 0, 0.5, 0.2876], ["Zn", "1b", 0, 0, 0.5], ["Sn", "1c", 0.5, 0.5, 0]], "relaxed_in": "r²SCAN", "starting_structure": "a calculated one from the Alexandria database"}, "ground_state": {"method": "r²SCAN", "program": "our DFT code", "energy_above_hull_meV_per_atom": 96, "magnetic_order": "none"}, "notes_on_the_results": {"notes": ["Within 1.5 eV of the Fermi level the density of states, per eV and atom and averaged over about 0.1 eV, is highest (0.38) at −0.60 eV. Within 1.5 eV of the Fermi level it is lowest (0.21) at the upper end of that range.", "The rest of the states lies in shells that aren't named, such as most elements' outer s, or in no orbital, as between the atoms. At the Fermi level it is so large that the named shells are a poor description. Most metals' empty p shells aren't projected on, so their neighbours' counts and shares take in part of that weight."]}, "run_times": {"this_property": ["Our DFT code, r²SCAN single point with density of states (7 atoms, 320 k-points, 2,250-point k-mesh for the density of states): 50 s on 4 vCPUs (AMD EPYC)."]}}